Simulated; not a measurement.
{"property": "capture of carriers at a defect's level", "host": "wurtzite GaN", "formula": "GaN", "space_group": "P6_3mc", "defect": "Ca on a site of Ga next to Sn on a site of Ga", "symbol": "Ca_Ga–Sn_Ga", "level": "(+1/0)", "series": ["Capture at the levels of Ca_Ga–Sn_Ga in wurtzite GaN", "Capture at the (+1/0) level of Ca_Ga in wurtzite GaN, alone and with a neighbouring defect", "Capture at the (+1/0) level of Sn_Ga in wurtzite GaN, alone and with a neighbouring defect"], "method": "Every value is calculated by DFT, and not measured, in our plane-wave PAW DFT code. Each is under its method's name: the screened hybrid HSE06; DD-r²SCAN, which is r²SCAN with a share of 1/ε∞ = 0.184 of unscreened exact exchange; the middle-range hybrid HISS; or plain r²SCAN, whose gap is too narrow. The cell has 156 sites, on r²SCAN's lattice, with one mean-value k-point and smooth cutoffs centred on 480 eV (HSE06 and HISS) and 510 eV (DD-r²SCAN and r²SCAN). Each charge's start came from a search of many sites, shapes and spins in r²SCAN and HSE06, on an earlier build. HSE06 relaxed those starts. To find two states that a downhill path joins, one charge's structure is then given the other charge and relaxed. Each method relaxed both states at those spins, and followed each along the line through the minima, with closed shells kept unpolarised. Lower electronic states were searched for at both minima's structures, and not at the other points. The points take a looser SCF tolerance than the default, which moved a test's energy by under 0.2 meV. Where the carrier leaves its orbital on the defect, the difference of the two curves is extended as a straight line. Levels have Kumagai and Oba's correction (Phys. Rev. B 89, 195205), and count from that method's own band edges. The ions beyond the cell are added, as a second vibration that a point charge displaces, to the relaxation energies, Huang–Rhys factors, light, barriers and cross-sections. Cross-sections follow Alkauskas, Yan and Van de Walle (Phys. Rev. B 90, 075202), on each method's anharmonic curves. All take HSE06's electron–phonon coupling with the bands within 26 meV of the edge, uncorrected for the cell's charge, and a point charge's Sommerfeld factor at HSE06's harmonic mean mass. That analysis is by our own code. There is no spin–orbit coupling, dispersion term, vibrational entropy or narrowing of the gap by vibrations.", "lab_check": {"result": "This kind missed most of the marks that were set before it was compared with measurements. Only its levels passed. The figures are HSE06's, mostly for Si, Ge and GaN, and no gate oxide or silicon nitride was checked.", "levels": "Passed in HSE06 and DD-r²SCAN, and missed in the other two. 55 of 57 were found, and missed by 0.13 eV on average (10% of the gap), and by up to 0.67. DD-r²SCAN's missed by 0.13, HISS's by 0.18 and r²SCAN's by 0.28. Differences within a host missed by 0.14 eV, which is 90% of their mean size, though those over 0.2 eV had the right sign in 93% of pairs. The only three in oxides (Ga₂O₃ and ZnO) were all about 0.4 eV too shallow (34 to 71% of their depth). HSE06's gaps of GaN and AlN are 8% too narrow, and the other hybrids' 5 to 16% too wide. Oxides' gaps may be further off.", "relaxation_energies": "Missed. 20 were too large by 0.17 eV on average (53% of the measured mean), as an offset and not a factor, and the other hybrids' were larger still. In GaN about 0.07 eV of that comes from how the measured ones are defined. Changes within a host were good to 28%, and those over 0.1 eV had the right sign in 96% of pairs. Ten phonon energies were 37% too low, largely as they leave out the ions beyond the cell.", "light": "Missed. All 16 energies were too low, by 0.45 eV on average (17%; DD-r²SCAN's missed by 12% and HISS's by 11%) and by up to 1.3 in ZnO, though changes over 0.2 eV within a host all had the right sign. Ten widths in GaN were within 11% on average, but their order was unreliable.", "cross_sections": "Missed badly. 30 of 44 got a value. The 16 that release under three times their relaxation energy were off by a median factor of 10, and by up to 10⁵. The other 14 were off by a median factor of about 6,000, and by up to 10¹⁰ or more, nearly all too low, as were all 7 at attractive centres.", "barriers": "Missed. The cross-sections' own had a value for only 11, which missed by 0.02 eV on average, or as much as their size. Of the 16 classical barriers on the curves, 8 were under 0.1 eV, and the rest were 0.12 to 2.3 eV. So a high barrier or a small cross-section here doesn't show that the real capture is slow."}, "known_error": "A random sample, of 69 levels of 25 defects, was repeated in HSE06 in a cell about twice as large, at one k-point. In gaps over 2 eV the levels moved by 0.3% of the gap on average, the relaxation energies by 1.5% of their mean and the barriers by 5% of theirs. In narrower gaps those were 1.3%, 7% and 27%, the last mostly in a few cases. Cross-sections typically moved under twofold, but at worst by over 10⁵ (in Ge). By the later, fuller set of those repeats, about one in nine distances between the minima, and one in seven Huang–Rhys factors, moved by 10% or more. Searching 26 crossings in all coordinates changed their barriers by about 20% of their mean, and lowered 5 by over 0.1 eV. In a small cell, VASP's HSE06 repeated 172 sums of the two relaxation energies to 0.3% of their mean in the wider gaps, and to 0.5% in the narrower. In one more it ended in another electronic state, and was 55% higher. A barrier that rests on an extended curve is rough. Searching 61 defects again, with three times the random moves, found a lower state at 7 of their 183 stable charges (4%).", "definitions": "Q is the mass-weighted distance along the straight line from the higher charge's minimum (x = 0) to the lower's (x = 1). A charge's relaxation energy is its energy at the other's structure above its own minimum. Its phonon energy is from the cell's curvature along Q about that minimum, and its Huang–Rhys factor counts the phonons in its relaxation. A barrier on the curves is the least classical energy at which the two states meet, with the carrier at its band's edge. Tunnelling or a crossing off the line can make a real activation energy far lower, and a repulsive centre's field adds to it. Marcus's is (released − λ)²/4λ, for the mean relaxation energy λ, where the two are within twofold. A capture is inverted if it releases more than the final charge's relaxation energy. Light's energies are vertical ones, between the level and that band's edge. They're given where they lie in the gap and both charges keep the carrier on the defect, and don't show that it glows. A width is at half height, for a Gaussian. It takes one vibration along the line for all those in the cell, and so is narrower than they would give wherever soft and stiff ones both take part. A cross-section is for direct capture by many phonons alone, into one final structure, and is the coefficient over √(3kT/m), with the density-of-states mass. It leaves out capture through excited or hydrogen-like states, other vibrations, Auger capture and light, so a real one can be far larger. The carrier is taken to be in its band, though many oxides trap holes by themselves. A host's atom between the sites, with an empty site beside it, has sometimes just swung aside by about 1 Å, with its bonds whole. A small v is a vacancy.", "notes_with_values_in_HSE06_unless_they_name_another_method": ["Some of these results are doubtful; see the notes after them."], "band_gap_eV": {"HSE06": 3.21, "DD-r²SCAN": 3.69, "HISS": 4.06, "r²SCAN": 2.36}, "level_above_valence_band_eV": {"HSE06": 0.24, "DD-r²SCAN": 0.53, "HISS": 0.59, "r²SCAN": -0.08}, "distance_between_the_minima_u½Å": {"HSE06": 1.9, "DD-r²SCAN": 1.94, "HISS": 2.0, "r²SCAN": 1.12}, "longest_move_of_an_atom_Å": {"HSE06": 0.13, "DD-r²SCAN": 0.13, "HISS": 0.12, "r²SCAN": 0.08}, "part_of_each_relaxation_energy_from_ions_beyond_the_cell_eV": 0.14, "states": [{"charge": 1, "net_spin_μB": 1, "structure_in_HSE06": "One Ca lies on a 4-fold site of Ga, with 5 N at 2.19 to 2.96 Å. One Sn lies on a 4-fold site of Ga, with 4 N at 2.00 to 2.05 Å. Those two atoms are 3.38 Å apart.", "relaxation_is_a_rough_one_from_an_extended_curve_in": "HSE06, DD-r²SCAN and r²SCAN", "relaxation_energy_eV": {"HSE06": 0.49, "DD-r²SCAN": 0.58, "HISS": 0.69, "r²SCAN": 0.23}, "phonon_energy_meV": {"HSE06": 31, "DD-r²SCAN": 32, "HISS": 34, "r²SCAN": 22}, "Huang_Rhys_factor": {"HSE06": 13.0, "DD-r²SCAN": 15.0, "HISS": 18.0, "r²SCAN": 5.3}}, {"charge": 0, "net_spin_μB": 0, "structure_in_HSE06": "One Ca lies on a 4-fold site of Ga, with 4 N at 2.20 to 2.26 Å. One Sn lies on a 4-fold site of Ga, with 4 N at 2.00 to 2.05 Å. Those two atoms are 3.32 Å apart.", "relaxation_energy_eV": {"HSE06": 0.63, "DD-r²SCAN": 0.67, "HISS": 0.76, "r²SCAN": 0.28}, "phonon_energy_meV": {"HSE06": 34, "DD-r²SCAN": 35, "HISS": 37, "r²SCAN": 30}, "Huang_Rhys_factor": {"HSE06": 16.0, "DD-r²SCAN": 17.0, "HISS": 18.0, "r²SCAN": 6.1}}], "electron_capture": {"reaction": "Ca_Ga–Sn_Ga(+1) + e⁻ → Ca_Ga–Sn_Ga(0)", "centre": "attractive", "energy_released_eV": {"HSE06": 2.97, "DD-r²SCAN": 3.16, "HISS": 3.46, "r²SCAN": 2.45}, "barrier_rests_on_an_extended_curve_in": "r²SCAN", "barrier_on_the_curves_eV": {"r²SCAN": "over 2.5"}, "Marcus's_barrier_eV": {"HSE06": "over 2.5", "DD-r²SCAN": "over 2.5", "HISS": "over 2.5", "r²SCAN": "over 2.5"}, "emitted_light_eV": {"HSE06": 2.34, "DD-r²SCAN": 2.49, "HISS": 2.71, "r²SCAN": 2.17}, "its_width_at_0_K_eV": {"HSE06": 0.41, "DD-r²SCAN": 0.42, "HISS": 0.44, "r²SCAN": 0.32}, "doubts_on_the_cross_section": "In HSE06 the capture releases over three times its relaxation energy, where one vibration gives far too little, and other routes usually take over. The coupling along the line is very weak, as it is where symmetry forbids it, so other vibrations, or a band just past the edge, may carry the capture. An attractive centre often captures much faster through its hydrogen-like states.", "direct_multiphonon_cross_section_at_300_K_cm²": {"HSE06": "under 1e-24", "DD-r²SCAN": "under 1e-24", "HISS": "under 1e-24", "r²SCAN": "under 1e-24"}, "in_HSE06": {"coupling_eV_per_u½Å": 0.0029, "coupling_taken_at": "Ca_Ga–Sn_Ga(+1)", "Sommerfeld_factor_at_300_K": 7.4}}, "hole_capture": {"reaction": "Ca_Ga–Sn_Ga(0) + h⁺ → Ca_Ga–Sn_Ga(+1)", "centre": "neutral", "energy_released_eV": {"HSE06": 0.24, "DD-r²SCAN": 0.53, "HISS": 0.59, "r²SCAN": -0.08}, "barrier_rests_on_an_extended_curve_in": "HSE06 and DD-r²SCAN", "barrier_on_the_curves_eV": {"HSE06": 0.04, "DD-r²SCAN": 0.0, "HISS": 0.0}, "Marcus's_barrier_eV": {"HSE06": 0.05, "DD-r²SCAN": 0.0, "HISS": 0.01, "r²SCAN": 0.11}, "absorbed_light_that_frees_the_carrier_eV": {"HSE06": 0.88, "DD-r²SCAN": 1.2, "HISS": 1.35, "r²SCAN": 0.2}, "direct_multiphonon_cross_section_at_300_K_cm²": {"HSE06": 5e-15, "DD-r²SCAN": 2.1e-14, "HISS": 1.8e-14, "r²SCAN": 4.7e-17}, "its_range_among_the_hybrids_in_decades": 0.6, "in_HSE06": {"coupling_eV_per_u½Å": 0.04, "coupling_taken_at": "Ca_Ga–Sn_Ga(+1)", "Sommerfeld_factor_at_300_K": 1.0, "coefficient_at_300_K_cm³_per_s": 5e-08, "cross_section_cm²": {"150 K": 5.9e-15, "450 K": 4.5e-15}, "its_activation_energy_near_300_K_eV": -0.01}}, "agreement_between_methods": {"the_level_lies": {"in the gap's lower half": "HSE06, DD-r²SCAN and HISS", "outside the gap": "r²SCAN"}, "the_lower_barrier_on_the_curves_is": {"the hole's": "HSE06, DD-r²SCAN, HISS and r²SCAN"}, "the_electron's_capture_is": {"inverted": "HSE06, DD-r²SCAN, HISS and r²SCAN"}, "the_hole's_capture_is": {"not inverted": "HSE06, DD-r²SCAN, HISS and r²SCAN"}, "range_of_λ_among_the_hybrids_as_percent_of_its_mean": 25}, "atoms_in_HSE06": {"orbital_that_takes_the_carrier": "By Löwdin's projections at x = 0.5 and one k-point, which can make like atoms differ, it has 60% on N7 (mostly p), 6% on N9 (mostly p) and 6% on N10 (mostly p), and 7% on the half of the atoms that is furthest from the defect.", "bonds_and_near_distances_that_change_most_Å_from_+1_to_0": ["Ga1–N7 1.988 → 1.894", "Ga2–N7 1.959 → 1.883", "N7–Ga3 1.954 → 1.881", "N8–Ca1 2.956 → 3.026", "N7–Ca1 2.242 → 2.201", "N8–Ga1 1.943 → 1.981"], "columns": "atom | place at x = 0, in Å from the defect's middle | move to x = 1, in Å | moments at x = 0 and 1, in μB | Bader charges likewise", "nearest_atoms": ["Ca1 | 0.85 -0.45 -1.39 | -0.07 -0.04 0.05 | 0.06 0.00 | 1.47 1.46", "N1 | 0.83 -0.51 0.88 | -0.01 0.00 0.05 | 0.00 0.00 | -1.70 -1.71", "N2 | -2.53 -0.51 0.73 | 0.00 0.00 0.00 | 0.00 0.00 | -1.66 -1.67", "N3 | -0.85 2.38 0.73 | 0.00 0.00 0.00 | 0.00 0.00 | -1.67 -1.67", "N4 | -0.86 0.46 3.44 | 0.00 0.00 0.01 | 0.00 0.00 | -1.67 -1.68", "N5 | 0.74 -2.56 -1.91 | 0.00 -0.04 -0.02 | 0.01 0.00 | -1.73 -1.74", "N6 | -1.05 0.56 -1.87 | -0.03 0.02 -0.02 | 0.01 0.00 | -1.74 -1.75", "N7 | 2.71 0.66 -1.97 | -0.11 -0.07 0.04 | 0.66 0.00 | -1.32 -1.74", "N8 | 0.75 -0.47 -4.34 | 0.00 0.00 -0.02 | 0.01 0.00 | -1.69 -1.69", "Ga1 | 2.39 0.48 -3.92 | 0.00 0.00 0.11 | 0.02 0.00 | 1.67 1.68", "Ga2 | 4.06 -0.51 -1.16 | -0.07 0.06 -0.05 | 0.02 0.00 | 1.68 1.68", "Ga3 | 2.37 2.41 -1.17 | 0.02 -0.09 -0.04 | 0.02 0.00 | 1.68 1.69", "N9 | 5.57 0.46 -1.84 | 0.02 -0.01 0.01 | 0.06 0.00 | -1.66 -1.69", "N10 | 3.96 3.25 -1.84 | 0.00 0.02 0.01 | 0.05 0.00 | -1.66 -1.69"]}, "curves_in_HSE06": {"columns": "x | Q in u½Å | the cell's energy in eV above its own minimum, of Ca_Ga–Sn_Ga(+1) | of Ca_Ga–Sn_Ga(0). Brackets mark a point that the curve leaves out, as one charge's electrons are changing their state there or before it, and a dash one that wasn't obtained.", "points": ["-2.54 | -4.83 | 2.585 | 5.333", "-1.84 | -3.51 | 1.391 | 3.590", "-1.20 | -2.29 | 0.598 | 2.232", "-0.59 | -1.13 | 0.147 | 1.210", "0.00 | 0.00 | 0.000 | 0.491", "0.25 | 0.48 | 0.025 | 0.279", "0.50 | 0.95 | 0.096 | 0.125", "0.75 | 1.43 | 0.203 | 0.032", "1.00 | 1.90 | (0.315) | 0.000", "1.53 | 2.91 | (0.530) | 0.145", "2.07 | 3.94 | – | 0.606", "2.61 | 4.97 | – | 1.404", "3.18 | 6.06 | – | 2.602"]}, "host_crystal": {"primitive_cell_Å": ["3.1839 0.0000 0.0000", "-1.5920 2.7574 0.0000", "0.0000 0.0000 5.1846"], "supercell_matrix": [[3, -1, 1], [-2, -3, 2], [1, -2, -2]], "nearest_image_Å": 12.6, "means_over_directions_in_r²SCAN": {"optical_permittivity": 5.43, "static_permittivity": 9.95, "mean_longitudinal_optical_phonon_meV": 91}, "masses_of_one_band_and_valley_in_HSE06": {"electron": {"density_of_states": 0.2, "harmonic_mean": 0.2}, "hole": {"density_of_states": 1.4, "harmonic_mean": 0.51}}}, "notes_on_the_results": {"notes_with_values_in_HSE06_unless_they_name_another_method": ["In r²SCAN the level lies outside the gap, so one of the two charges would give up its carrier to a band."]}, "run_times": ["HSE06 relaxation and search for lower electronic states in our DFT code, 3 runs (156 atoms): 20 to 24 s each on one H100.", "HSE06 in our DFT code: both charges' relaxations, the points of both curves, and the searches for lower electronic states (156 atoms): 167 s on one H100.", "HSE06 relaxation of the perfect supercell, and band edges in the primitive cell, in our DFT code (156 atoms): 19 s on one H200.", "HSE06 electron–phonon couplings with the band edges in our DFT code (156 atoms): 136 s on one H100.", "DD-r²SCAN in our DFT code: both charges' relaxations, the points of both curves, and the searches for lower electronic states (156 atoms): 198 s on one H100.", "DD-r²SCAN relaxation of the perfect supercell, and band edges in the primitive cell, in our DFT code (156 atoms): 17 s on one H200.", "HISS in our DFT code: both charges' relaxations, the points of both curves, and the searches for lower electronic states (156 atoms): 216 s on one H100.", "HISS relaxation of the perfect supercell, and band edges in the primitive cell, in our DFT code (156 atoms): 28 s on one H200.", "r²SCAN in our DFT code: both charges' relaxations, the points of both curves, and the searches for lower electronic states (156 atoms): 725 s on 32 vCPUs (Intel Xeon 6975P-C).", "r²SCAN relaxation of the perfect supercell, and band edges in the primitive cell, in our DFT code (156 atoms): 12 s on one H200."]}